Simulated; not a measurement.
{"formula": "BaZnSb2", "space_group": "P4/nmm", "property": "relaxed structure and formation energy", "method": {"name": "r²SCAN+rVV10", "program": "dft"}, "notes": ["A learned potential took the relaxation's first steps, and DFT finished it. No distortion of lower symmetry was looked for, except any that an order of spins or orbitals brings, so the crystal may be unstable against one.", "The values with spin–orbit coupling rest on a further run, with no atom moved. All the others leave it out.", "The hull is built from a list of measured and predicted phases of these elements, in the same method. Most of those were relaxed by a learned potential and then loosely by DFT, which in a few left the potential's cell as it was.", "The states at the Fermi level are averaged over about 0.1 eV.", "A label such as Sb1 counts that element's sites, in the structure's order.", "The formation energy is relative to bcc Ba, hcp Zn and rhombohedral Sb."], "structure": {"origin_choice": 2, "cell": {"a": 4.444, "c": 12.049}, "sites": [["Ba", "2c", 0.25, 0.25, 0.2665], ["Zn", "2a", 0.75, 0.25, 0], ["Sb", "2b", 0.75, 0.25, 0.5], ["Sb", "2c", 0.25, 0.25, 0.8667]], "relaxed_in": "r²SCAN+rVV10", "before_relaxation": {"source": "a calculated one from the Alexandria database", "space_group": "P4/nmm", "origin_choice": 2, "cell": {"a": 4.505, "c": 12.181}, "sites": [["Ba", "2c", 0.25, 0.25, 0.2652], ["Zn", "2a", 0.75, 0.25, 0], ["Sb", "2b", 0.75, 0.25, 0.5], ["Sb", "2c", 0.25, 0.25, 0.8657]]}}, "values": {"formation_energy_eV_per_atom": -0.75, "energy_above_hull_meV_per_atom": 6, "cohesive_energy_eV_per_atom": 3.13, "band_gap_eV": 0.0, "states_at_fermi_level_per_eV_per_atom": 0.1, "unenhanced_sommerfeld_coefficient_mJ_per_K2_per_mol_of_atoms": 0.24, "density_g_per_cm3": 6.23, "volume_Å3_per_atom": 29.74, "magnetic_order": "none", "formation_energy_with_spin_orbit_eV_per_atom": -0.752, "band_gap_with_spin_orbit_eV": 0.0, "states_at_fermi_level_with_spin_orbit_per_eV_per_atom": 0.15, "dimensions_of_bonding": 3, "is_polar": false, "nearest_neighbours_Å": {"Zn–Sb": 2.74, "Sb–Sb": 3.14, "Ba–Sb": 3.53}, "neighbours": {"Ba": "8 Sb (4 at 3.53 and 4 at 3.59 Å) and 4 Zn at 3.90 Å", "Zn": "4 Sb at 2.74 Å, 4 Zn at 3.14 Å and 4 Ba at 3.90 Å", "Sb1": "4 Sb at 3.14 Å and 4 Ba at 3.59 Å", "Sb2": "4 Zn at 2.74 Å and 4 Ba at 3.53 Å"}, "lowest_mixture_of_other_formulas": [{"formula": "BaZn2Sb2", "space_group": "Pnma", "share_of_atoms": 0.625, "formation_energy_eV_per_atom": -0.667, "structure_is_from": "the Materials Project"}, {"formula": "BaSb2", "space_group": "P2_1/m", "share_of_atoms": 0.375, "formation_energy_eV_per_atom": -0.903, "structure_is_from": "the Materials Project"}], "energy_above_that_mixture_meV_per_atom": 5}, "measured": ["Measured on BaZnSb2 (SrZnBi2 type, I4/mmm): density 6.12 g/cm³ (single crystal, X-ray density, X-ray diffraction)."], "notes_on_the_results": {"notes": ["The crystal lies 6 meV per atom above another structure of this formula, one built by analogy in space group Pnma. That structure has a formation energy of −0.756 eV per atom and 29.9 Å³ per atom, and is listed with 16 atoms in its primitive cell. On its own mesh of k-points, that structure's gap is zero in r²SCAN+rVV10.", "No moments survive from a start with parallel spins.", "It has no gap, as the valence and conduction bands overlap, by at least 0.23 eV.", "With spin–orbit coupling it has no gap, as the valence and conduction bands overlap by at least 0.22 eV. Without it there is none, as they overlap by at least 0.23 eV. The two overlaps come from different k-points, so a change in them needn't all be the coupling's."], "on_the_method": {"known_error": "On compounds with a large volume per atom in our tests, it missed measured formation enthalpies by 0.06 eV per atom and volumes by 1.7% on average. Its competing phases and elements may have used any of our builds. Put on one zero, their energies agreed within 0.13 meV per atom in nine of ten, but about one magnetic run in fifty ended in another state."}}, "run_times": {"relaxation_and_ground_state": ["The learned potential PET-MAD, first guess at the structure, which DFT may not use (8 atoms): 22 s on 4 vCPUs (AMD EPYC).", "r²SCAN+rVV10 single point, 4 runs (8 atoms): from 13 s (128 k-points, light settings) to 27 s (384 k-points) on 4 vCPUs (Intel Xeon), summing to 77 s.", "r²SCAN+rVV10 relaxation (8 atoms, 144 k-points, 7 steps): 9 s on 16 vCPUs (AMD EPYC).", "r²SCAN+rVV10 single point with band energies, 2 runs (8 atoms, 196 k-points): 11 s (bands at 290 k-points) and 13 s (bands at 111 k-points) on 16 vCPUs (Intel Xeon).", "r²SCAN+rVV10 single point with band energies, 2 runs (8 atoms, 196 k-points): 20 s (bands at 29 k-points) and 23 s (bands at 25 k-points) on 4 vCPUs (Intel Xeon).", "r²SCAN+rVV10 single point with density of states (8 atoms, 147 k-points, 1,176-point k-mesh for the density of states): 8 s on 16 vCPUs (Intel Xeon).", "r²SCAN+rVV10+SOC single point with density of states (8 atoms, 147 k-points, 1,176-point k-mesh for the density of states): 36 s on 16 vCPUs (Intel Xeon).", "r²SCAN+rVV10+SOC single point with band energies (8 atoms, 147 k-points, bands at 11 k-points): 10 s on 16 vCPUs (Intel Xeon).", "Together these used 33 vCPU-minutes."]}}